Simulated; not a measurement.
{"formula": "Cu2MgSnTe4", "space_group": "I-4", "property": "point defect", "of": {"defect": "Zn on Cu's site", "site": ["Cu", "2a", 0, 0, 0]}, "method": {"name": "r²SCAN+rVV10 supercell at one k-point, searched from several starting structures in PBEsol, corrected for its size, and set against HSE06's band edges", "program": "VASP 6.6.1, with our DFT code for the band edges and the permittivity, and pydefect 0.10.1 for the correction"}, "notes": ["Charges from +1 to −1 were calculated, in a supercell of 48 atoms whose images lie 11.6 Å apart. There, at one mean-value k-point, away from Γ, VASP relaxed eight defect structures with PBEsol, and then, with r²SCAN+rVV10, the best at each charge that the defect held. A relaxation stops, often at its first step in the second functional, once it is predicted to gain under 4 meV more in the first or 8 meV in the second, and that gain is counted. One that runs out of steps may have up to 50 meV left. The size correction (after Kumagai and Oba) uses a static permittivity of 11.8 to 12.0 by axis, from our DFT code's perturbation theory with r²SCAN. That functional gives this crystal a direct gap of only 0.30 eV, so the permittivity is a rough one, from a coarse k-mesh that avoids the points of high symmetry. Of two sites it is on the one that is lowest at a charge of +1, by 0.01 eV in PBEsol. Its other charges were started only there, and on another site its levels may differ.", "Only the nearest neighbours are listed, so longer bonds may be left out.", "The remaining notes are on the crystal's structure and ground state.", "The ground state's two gaps alone don't show whether spin–orbit coupling has inverted the bands.", "r²SCAN+rVV10 puts Cu's and Ag's filled d levels too high, so such a compound's gap is typically 0.6 to 1.1 eV too narrow, and can close.", "With spin–orbit coupling a gap in r²SCAN+rVV10 is usually too narrow, unless the bands are inverted, so it needn't be nearer the real one than the gap without."], "caution": "Some of these results are doubtful; see the notes after them.", "values": {"host_band_gap_eV": 0.71, "stable_charges": [1, 0], "transition_levels": [{"charges": "+1/0", "above_valence_band_eV": 0.69, "below_conduction_band_eV": 0.02, "kind": "shallow donor"}], "formation_energy_with_fermi_level_at_valence_band_top_eV": {"+1": -0.06, "0": 0.63}, "formation_energy_with_fermi_level_in_mid_gap_eV": 0.3, "growth_for_these_energies": {"favours_the_defect": "most", "chemical_potentials_from_elements_at_0_K_eV": {"Zn": -0.98, "Cu": -0.13}, "in_equilibrium_with": ["the phases into which the crystal would decompose, in its place", "solid SnTe from the Materials Project", "solid Cu₅Sn₂Te₇ from the Materials Project", "solid ZnTe from the Materials Project"]}}, "structure": {"cell": {"a": 6.178, "c": 12.358}, "sites": [["Cu", "2a", 0, 0, 0], ["Cu", "2c", 0, 0.5, 0.25], ["Mg", "2b", 0, 0, 0.5], ["Sn", "2d", 0, 0.5, 0.75], ["Te", "8g", 0.2196, 0.2509, 0.1233]], "relaxed_in": "r²SCAN+rVV10", "starting_structure": "a calculated one from the Open Quantum Materials Database"}, "ground_state": {"method": "r²SCAN+rVV10", "program": "our DFT code", "energy_above_hull_meV_per_atom": 30, "magnetic_order": "none"}, "notes_on_the_results": {"notes": ["Aligned by the mean electrostatic potential, HSE06's valence-band top lies 0.41 eV below r²SCAN+rVV10's, and its conduction-band bottom 0.09 eV above r²SCAN+rVV10's, whose gap is 0.21 eV with the supercell's settings. These values leave out spin–orbit coupling, which narrows the ground state's gap by 0.15 eV. Unless it is said below, a deep level stays put while those edges move, so its depth changes by that edge's shift.", "The level (+1/0) is shallow: no deeper state of its electron was found by a search that began in PBEsol, and a hydrogen-like model with a calculated band mass of 0.23 free-electron masses binds it by roughly 0.022 eV.", "At a charge of +1, it has 4 Te at 2.65 Å, where Cu had 4 Te at 2.56 Å.", "These energies put the crystal 30 meV per atom above its competing phases of other formulas, so it is taken as level with them, which narrows the chemical potentials' range or fixes them.", "At a charge of −1 the extra electrons spread widely from each of the search's usual starting structures that settled in PBEsol, whose conduction band lies too low. So two distorted starting structures were relaxed again at a k-point where that band lies 0.20 eV higher. None gave a settled structure with those electrons localised in the gap. A DX centre isn't ruled out.", "With the Fermi level less than 0.06 eV above the valence-band top its energy is below zero, so it would form until it had pushed the Fermi level back."], "on_the_method": {"known_error": "Twenty donors' levels were 0.15 eV from measured ones on average, but the seven deeper than 0.1 eV were 0.4 off and the worst 1.4; formation energies were 0.5 eV off for Schottky and Frenkel pairs, nearly all in halides, and a like calculation of neutral oxygen vacancies was 0.8 eV off."}}, "run_times": {"this_property": ["Our DFT code, r²SCAN single point, 2 runs (8 atoms): 8 s (36 k-points) and 13 s (144 k-points) on 4 vCPUs (AMD EPYC).", "Our DFT code, r²SCAN single point with band energies, 3 runs (8 atoms, 5×5×5 k-mesh): from 11 s (bands at 3 k-points) to 29 s (bands at 80 k-points) on 4 vCPUs (AMD EPYC), summing to 53 s.", "Our DFT code, HSE06 single point with band energies, 2 runs (8 atoms, 75 k-points): 70 s (bands at 3 k-points) and 91 s (bands at 2 k-points) on 16 vCPUs.", "Our DFT code, HSE06 single point (8 atoms, 75 k-points): 54 s on 16 vCPUs (Intel Xeon).", "Our DFT code, r²SCAN single point with band energies (8 atoms, 75 k-points, bands at 4 k-points): 14 s on 4 vCPUs (Intel Xeon).", "Our DFT code, r²SCAN DFPT permittivity and Born charges with their ground state (8 atoms, 32 k-points): 14 min on 4 vCPUs (Intel Xeon).", "Our DFT code, r²SCAN DFPT Γ-point phonons with their ground state (8 atoms, 32 k-points): 14 min on 16 vCPUs (Intel Xeon).", "pydefect, finite-size charge corrections, 7 runs: 2 to 3 s each on 4 vCPUs, summing to 15 s.", "Its runs, timed or not, include those on the perfect crystal, and any on an element, but not those behind its hull of competing phases."]}}